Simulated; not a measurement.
{"formula": "Hf2Co", "space_group": "Pnma", "property": "Bader charges", "method": {"name": "r²SCAN, with Bader's analysis of the density", "program": "our DFT code", "known_error": "In our tests on over 100 crystals, our DFT code's and VASP's mean charges of an element differed by 0.01 e in the median, and by about 0.3 e at most, in perchlorates, where our DFT code's match a calculation with all the electrons."}, "notes": ["Sites are numbered by element in the order of the structure's list, and are given only where an element's atoms differ by 0.05 e or more.", "A Bader charge is not an oxidation state: in a salt it's usually smaller, and in an alloy it also counts how the atoms share the space.", "Our own script averages the atoms' charges, and gives any maximum of the density on a bond between two like atoms of a non-metal or metalloid to those atoms.", "Electrons between the atoms, as in an electride, count as an atom's unless the density has a maximum there.", "The values leave out spin–orbit coupling.", "The remaining notes are on the crystal's structure and ground state.", "r²SCAN puts the magnetic metals Cr, Fe and Co too low in energy beside many of their compounds, so one that has been made can seem unstable, most of all where that element is among its competing phases."], "values": {"mean_charges_e": {"Hf": 1.13, "Co": -2.25}, "charges_of_unlike_sites_e": {"Hf1": 1.18, "Hf2": 1.07}, "mean_basin_volumes_Å3": {"Hf": 16.0, "Co": 21.7}}, "structure": {"cell": {"a": 6.307, "b": 4.378, "c": 7.779}, "sites": [["Hf", "4c", 0.0123, 0.25, 0.1713], ["Hf", "4c", 0.1476, 0.25, 0.5856], ["Co", "4c", 0.246, 0.25, 0.9138]], "relaxed_in": "r²SCAN", "starting_structure": "a calculated one from the Alexandria database"}, "ground_state": {"method": "r²SCAN", "program": "our DFT code", "energy_above_hull_meV_per_atom": 51, "magnetic_order": "none"}, "run_times": {"this_property": ["Our DFT code, r²SCAN single point with Bader charges (12 atoms, 420 k-points): 36 s on 16 vCPUs (Intel Xeon)."]}}